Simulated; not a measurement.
{"formula": "Cs3Pb2PaSe6", "space_group": "C2/m", "property": "orbital make-up of the electronic states", "method": {"name": "r²SCAN+rVV10, with Löwdin's projections of the states", "program": "our DFT code", "known_error": "In our tests on 61 crystals, our DFT code and VASP agreed within 0.05 eV on a centre and 1 point on a share nine times in ten, but another choice of orbitals often changes a share by 10 to 60% of itself, and typically moves a centre by 0.1 eV, or by 0.3 for an early metal's d and 0.7 for a metal's p."}, "notes": ["Our DFT code projects the states on free atoms' orbitals, made orthogonal by Löwdin's method, and our own script averages over energy, so counts and shares are approximate.", "A shell's centre is the mean energy of the middle 80% of its filled states, over all its element's atoms, and its marks are the means around their 10% and 90% points. Its count includes its share of the bonds, so a formally empty shell has one too.", "Energies are from the valence-band top, and states are counted down to −12 eV, or −17 for Cs 5p, Pb 6s, Pb 6p, Pa 6d and Se 4p. A shell may have gaps between its marks, so its centre is a mean and needn't be a level. Weight in a distant band can pull a mark far out, and the centre too.", "In reality the 5f states of Pa are much changed by spin–orbit coupling and by correlation, which are left out, so their figures are only a rough guide.", "The shares of the highest filled and the lowest empty state are means over any states that are degenerate with them. Those within 0.3 eV can differ, since a flatter band nearby can outweigh that state.", "The rest of the states lies in shells that aren't named, such as most elements' outer s, or in no orbital, as between the atoms. Most metals' empty p shells aren't projected on, so their neighbours' counts and shares take in part of that weight.", "The empty d shell of Cs isn't projected on, so the other atoms' shares take in part of that weight.", "The d shell of Pa is wide enough to take in part of the neighbours' states, so its weight in the filled states can be too high.", "These states are calculated without spin–orbit coupling, which would split Cs 5p, Pb 6p and Se 4p.", "The remaining notes are on the crystal's structure and ground state.", "Few compounds of Pa have been made, so a missing competing phase is likelier than usual.", "Without spin–orbit coupling, the gap in r²SCAN+rVV10 of a compound of Pb, Bi or Po can be far wider than the real one, as it is in PbTe and Bi₂Te₃.", "With spin–orbit coupling a gap in r²SCAN+rVV10 is usually too narrow, so it needn't be nearer the real one than the gap without."], "values": {"filled_shells": {"Cs 5p": {"electrons_per_atom": 6.0, "centre_eV": -8.41, "lower_mark_eV": -8.8, "upper_mark_eV": -8.2}, "Pb 6s": {"electrons_per_atom": 1.9, "centre_eV": -6.67, "lower_mark_eV": -8.7, "upper_mark_eV": -0.7}, "Pb 6p": {"electrons_per_atom": 1.6, "centre_eV": null, "lower_mark_eV": null, "upper_mark_eV": -1.4}, "Pa 6d": {"electrons_per_atom": 2.7, "centre_eV": null, "lower_mark_eV": null, "upper_mark_eV": -0.9}, "Pa 5f": {"electrons_per_atom": 1.7, "centre_eV": -0.96, "lower_mark_eV": -2.5, "upper_mark_eV": -0.3}, "Se 4p": {"electrons_per_atom": 4.7, "centre_eV": -1.56, "lower_mark_eV": -3.2, "upper_mark_eV": -0.6}}, "shares_within_0.3_eV_of_the_valence_band_top_percent": {"Se 4p": 66, "Pb 6s": 15, "Pa 5f": 13, "Pa 6d": 3, "Pb 6p": 1, "the rest": 2}, "shares_within_0.3_eV_of_the_conduction_band_bottom_percent": {"Pa 5f": 92, "Pb 6p": 3, "Se 4p": 3, "the rest": 2}, "shares_of_the_highest_filled_state_percent": {"Se 4p": 68, "Pb 6s": 15, "Pa 5f": 14, "the rest": 2}, "shares_of_the_lowest_empty_state_percent": {"Pa 5f": 95, "Pb 6p": 3, "the rest": 2}}, "structure": {"cell": {"a": 7.634, "b": 13.149, "c": 8.564, "beta": 106.92}, "sites": [["Cs", "2a", 0, 0, 0], ["Cs", "4g", 0, 0.321, 0], ["Pb", "4h", 0, 0.165, 0.5], ["Pa", "2d", 0, 0.5, 0.5], ["Se", "4i", 0.2624, 0, 0.6961], ["Se", "8j", 0.215, 0.3474, 0.6895]], "relaxed_in": "r²SCAN+rVV10", "starting_structure": "a calculated one from the Alexandria database"}, "ground_state": {"method": "r²SCAN+rVV10", "program": "our DFT code", "energy_above_hull_meV_per_atom": 0, "magnetic_order": "none"}, "notes_on_the_results": {"notes": ["Part of Pb 6p lies far down, among the s bands, which pull its lower mark down to −11.0 eV, and can pull its centre too, which comes out at −3.14 eV, so neither is given as a value.", "Part of Pa 6d lies far down, among the s bands, which pull its lower mark down to −11.9 eV, and can pull its centre too, which comes out at −3.63 eV, so neither is given as a value.", "The highest energy at which Cs 5p holds most of the states is −8.12 eV, and the next band begins 0.55 eV above that."]}, "run_times": {"this_property": ["Our DFT code, r²SCAN+rVV10 single point with density of states (12 atoms, 48 k-points, 567-point k-mesh for the density of states): 28 s on 16 vCPUs (AMD EPYC)."]}}